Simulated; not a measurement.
{"formula": "SrCaN4", "space_group": "C2", "property": "magnetic ground state among collinear orders", "method": {"name": "r²SCAN", "program": "dft", "known_error": "On metals with no moment on V to Ni or in an f shell in our tests, it told rightly whether a magnet has a net moment or is an antiferromagnet in 4 of 7, gave moments to 7 of 18 that have no magnetic order, and made weak magnets' moments several times too large. Its competing phases and elements may have used one too. Put on one zero, their energies agreed within 0.13 meV per atom in nine of ten, but about one magnetic run in fifty ended in another state."}, "notes": ["The moments are spins alone, and a site's is that within a sphere whose radius is about 0.4 of its atom's shortest bond.", "A label such as N1 counts that element's sites, in the structure's order."], "caution": "Some of these results are doubtful; see the notes after them.", "structure": {"cell": {"a": 6.417, "b": 4.1, "c": 6.689, "beta": 105.2}, "sites": [["Sr", "2a", 0, 0, 0], ["Ca", "2b", 0, 0.6057, 0.5], ["N", "4c", 0.1999, 0.1756, 0.6834], ["N", "4c", 0.2022, 0.4455, 0.2113]], "relaxed_in": "r²SCAN", "starting_structure": "a calculated one from the Open Quantum Materials Database"}, "values": {"magnetic_order": "antiferromagnetic", "kind_of_order_is_decided_in_this_method": true, "net_moment_μB_per_formula_unit": 0.0, "site_moments_μB": {"N1": [0.2, -0.2], "N2": [0.19, -0.19]}, "list_of_orders": [{"order": "spins opposed in all of the N1–N2 pairs at 3.04 Å, none of the N1–N1 pairs at 3.09 Å and none of the N2–N2 pairs at 3.35 Å", "energy_meV_per_magnetic_atom": -12.9}, {"order": "the ground state's order (spins opposed in all of the N1–N2 pairs at 3.04 Å, none of the N1–N1 pairs at 3.09 Å and all of the N2–N2 pairs at 3.35 Å)", "energy_meV_per_magnetic_atom": -12.3}, {"order": "spins opposed in all of the N1–N2 pairs at 3.04 Å, all of the N1–N1 pairs at 3.09 Å and none of the N2–N2 pairs at 3.35 Å (0.2 μB on only 3/4 of the N)", "energy_meV_per_magnetic_atom": -11.2}, {"order": "no moments", "energy_meV_per_magnetic_atom": 0}]}, "ground_state": {"method": "r²SCAN", "program": "dft", "energy_above_hull_meV_per_atom": 27}, "notes_on_the_results": {"notes": ["By their coarse meshes of k-points, the list's energies can be several meV off.", "Spins are parallel out to 1.24 Å, and opposed in all of the N1–N2 pairs at 3.05 Å and in none at 3.26 Å. Only some starts reach its moments, and DFT often gives such a metal moments that the real one lacks, so this one's may not be real.", "This is the lowest state found from ten collinear starts. The list's distances and energies, per N, are from rougher runs with fewer k-points, on the structure relaxed from parallel spins. With the two compared states relaxed and with the full k-points, this state lies 17.5 meV per N below the state without moments. The order that is lowest in the list ends 1.5 meV per N above this one. The list leaves out further states, from −10.3 up."]}}